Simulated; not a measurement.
{"formula": "La5Pt5Au2", "space_group": "C2/m", "property": "optical response and colour of a metal", "method": {"name": "r²SCAN", "program": "dft", "known_error": "In our tests on 21 metals, its reflectance near 633 nm missed the measured one by 4 percentage points in the median, but by 19 to 28 in copper, TiN and AuAl₂, and in an earlier test by 38 in VN."}, "notes": ["The spectrum is that of independent particles, without local fields or spin–orbit coupling. The free electrons' damping isn't calculated, but taken as 0.1 eV. The transitions between bands are smeared by 0.1 eV, and their lifetimes, which would smooth peaks and dips, are left out.", "A reflectance is a flat surface's at normal incidence, and the colour is that of its mirror reflection in daylight. They and ε are means over polarisations. The film is free-standing and has that mean ε, and the sunlight is AM1.5G. The sphere is far smaller than the wavelength, and a value for a range is a mean over photon energy. The dip is the lowest clear local minimum from 390 to 750 nm, and its place is only rough.", "r²SCAN misplaces the f levels of La, so the transitions from or to them are unreliable.", "The lowest plasmon is taken as the first energy at which ε₁ rises through zero with an ε₂ under 2, or under 5 if that zero is sharp. The strongest peak of energy loss can lie far higher. Over 8 eV ε₁ often grazes zero, so the plasmon can be many eV wide, and another zero could have counted. Its energy hasn't been tested against measurement."], "structure": {"cell": {"a": 15.59, "b": 4.13, "c": 11.407, "beta": 126.38}, "sites": [["La", "2a", 0, 0, 0], ["La", "4i", 0.1013, 0, 0.4224], ["La", "4i", 0.1916, 0, 0.8249], ["Pt", "2d", 0, 0.5, 0.5], ["Pt", "4i", 0.2836, 0, 0.3439], ["Pt", "4i", 0.4186, 0, 0.1183], ["Au", "4i", 0.3617, 0, 0.7474]], "relaxed_in": "r²SCAN", "starting_structure": "a calculated one from the Alexandria database"}, "values": {"unscreened_plasma_energy_of_free_electrons_eV": 2.9, "least_unscreened_plasma_energy_over_polarisations_eV": 2.37, "polarisation_of_plasmon_and_onset": "in the direction in which the crystal conducts best", "lowest_plasmon_eV": 11.82, "interband_onset_eV": null, "reflectance_percent": {"450 nm": 43, "550 nm": 41, "633 nm": 43, "650 nm": 43}, "permittivity_at_633_nm": {"ε1": 3.0, "ε2": 13}, "dip_in_reflectance": {"wavelength_nm": 530, "reflectance_percent": 41}, "interband_ε2": {"0.5 eV": 81, "0.75 eV": 43, "1 eV": 22, "1.25 eV": 17, "1.5 eV": 14, "2 eV": 13, "3 eV": 13, "5 eV": 8.1}, "colour_CIELAB": {"L*": 71, "a*": 2, "b*": -1, "C*": 2}, "sunlight_absorbed_by_an_opaque_piece_percent": 48, "daylight_through_a_10_nm_film_percent": 35, "width_of_hyperbolic_range_eV": 0.0, "absorption_of_a_small_sphere_in_water_um2_per_um3": {"400 to 700 nm": 15, "700 to 1350 nm": 8.5}, "mean_interband_ε2_from_800_to_2500_nm": 31}, "ground_state": {"method": "r²SCAN", "program": "dft", "energy_above_hull_meV_per_atom": 46, "magnetic_order": "none"}, "notes_on_the_results": {"notes": ["The free electrons' plasma energy is 2.90 eV (3.2 along b, 3.1 nearly perpendicular to the bc plane and 2.4 at 7° from c). The plasmon is given for light polarised in the direction in which the crystal conducts best. That polarisation's ε₁ first rises through zero at 1.54 eV, but with an ε₂ of 13 that is too damped to count as a plasmon. The lowest zero that is sharp, or has little loss, is the plasmon at 11.82 eV.", "For light polarised in the direction in which the crystal conducts best, the ε₂ of the transitions between bands is already over 1 at 0.3 eV, the lowest energy that is looked at, so no onset is given. A clear window, in which it stays under 1 just above the plasmon, is looked for only where the plasmon lies under 5 eV.", "At 633 nm, by axis, ε is −0.84 + 15i perpendicular to the bc plane, 4.5 + 11i along b and 5.3 + 12i along c. Depending on the polarisation, the reflectance runs from 39 to 50%, a contrast of 11 points.", "The absorption of a small sphere of it in water has no strong, clear peak between 0.5 and 5 eV, but rises to 64 μm² per μm³ by 5 eV. The sphere's plasmon needs ε₁ near −3.5 and a small ε₂.", "From 1.49 eV to 2.32 eV, ε₁ is negative for one polarisation and positive for another, and that is the widest of several such stretches. But to count as hyperbolic it has to be larger in size than ε₂ in both, and no such range is 0.05 eV wide. Within that stretch it comes nearest at 1.65 eV, where ε is −3.1 + 16i nearly perpendicular to the bc plane and 2.2 + 11i at 6° from c."]}, "run_times": {"this_property": ["r²SCAN single point with independent-particle optics (12 atoms, 240 k-points, 261 bands, k·p interpolation between the k-points): 2.9 min on 16 vCPUs (Intel Xeon)."]}}